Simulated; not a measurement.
{"formula": "SrCa2PbBr8", "space_group": "P2/m", "property": "refractive index and optical absorption", "method": {"name": "r²SCAN+rVV10 by independent particles, moved to HSE06's gap, without excitons, local fields, phonons or spin–orbit coupling", "program": "dft", "known_error": "In our tests on 54 crystals with direct gaps over 1.2 eV, it missed the refractive index measured below the gap by 3% on average, while Abbe numbers were about a quarter too high, and absorption near the edge was often only half the measured."}, "notes": ["If p, d or f levels of Pb form a band edge, spin–orbit coupling mixes them, which can shrink the spread between polarisations.", "The onsets share the error of HSE06's gap. In our tests on ten halides of Tl or Pb, HSE06 without spin–orbit coupling missed the measured gap by 0.3 eV on average, either way.", "In our tests on five halides of Tl or Pb, HSE06's gap with the coupling was 0.4 to 1.0 eV narrower than the measured one.", "Coordinates of k are in the reciprocal axes of the conventional cell.", "The remaining notes are on the crystal's structure and ground state.", "Without spin–orbit coupling, the gap in r²SCAN+rVV10 of a halide of Tl or Pb is typically about 10% too narrow.", "With spin–orbit coupling a gap in r²SCAN+rVV10 is usually too narrow, so it needn't be nearer the real one than the gap without."], "caution": "Some of these results are doubtful; see the notes after them.", "structure": {"cell": {"a": 6.648, "b": 8.827, "c": 7.019, "beta": 89.93}, "sites": [["Sr", "1a", 0, 0, 0], ["Ca", "2l", 0.5, 0.2506, 0.5], ["Pb", "1b", 0, 0.5, 0], ["Br", "2m", 0.2618, 0, 0.3551], ["Br", "2n", 0.2593, 0.5, 0.3555], ["Br", "4o", 0.2587, 0.2507, 0.8418]], "relaxed_in": "r²SCAN+rVV10", "starting_structure": "a calculated one from the Alexandria database"}, "values": {"refractive_index_at_long_wavelengths": 1.87, "electronic_permittivity": 3.5, "refractive_index_at_589_nm": 1.92, "refractive_index_at_589_nm_by_polarisation": {"at 20° from c": 1.91, "at 19° from a": 1.92, "along b": 1.94}, "birefringence_at_long_wavelengths": 0.025, "birefringence_at_589_nm": 0.026, "abbe_number": 24, "onset_of_direct_absorption_at_1_per_μm_eV": 4.71, "onset_above_band_gap_eV": 0.03, "onset_of_direct_absorption_at_10_per_μm_eV": 4.9, "direct_absorption_at_589_nm_per_μm": 0, "efficiency_of_an_ideal_solar_cell_0.5_μm_thick_by_direct_absorption_percent": 0.0}, "ground_state": {"method": "r²SCAN+rVV10", "program": "dft", "energy_above_hull_meV_per_atom": 32, "magnetic_order": "none"}, "notes_on_the_results": {"notes": ["Every transition is moved up by 0.51 eV, which makes the least direct gap 4.70 eV, as in HSE06. That is also its band gap, to within 0.02 eV.", "The transition across r²SCAN+rVV10's least direct gap, at the zone-boundary point k = (0.5, 0.5, 0), is allowed: its Kane energy 2|p|²/m is 2.19 eV, as a mean over polarisations.", "Some polarisation reaches 1 per μm at 4.70 eV, and at 4.93 eV all of them do, a spread of 0.23 eV. The first polarisation lies at 23° from c and the last at 28° from a, 85° apart.", "Up to 12 eV, the mean ε₂, smoothed by 0.1 eV, has peaks of 4.3 at 5.5 eV, 4.6 at 7.0 eV and 3.7 at 8.8 eV.", "Spin–orbit coupling, which is left out, narrows the least direct gap by 0.79 eV, and may move the onsets by as much."]}, "run_times": {"this_property": ["HSE06 single point with band energies (12 atoms, 16 k-points, bands at 6 k-points): 19 s on 16 vCPUs (Intel Xeon).", "r²SCAN+rVV10 single point with independent-particle optics (12 atoms, 48 k-points, 24-point k-mesh for the optics, 136 bands, k·p interpolation between the k-points): 2.2 min on 4 vCPUs (Intel Xeon).", "r²SCAN+rVV10 single point with independent-particle optics (12 atoms, 48 k-points, 1 k-point for the optics, 49 empty bands): 53 s on 4 vCPUs (Intel Xeon).", "Together these used 17 vCPU-minutes."]}}